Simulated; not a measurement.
{"formula": "MgHfN2", "space_group": "Pnma", "property": "large polarons", "method": {"name": "r²SCAN, by Fröhlich's model and Feynman's solution of it, from the band masses, the Born charges and the vibrations at Γ", "program": "dft", "known_error": "In our tests on six simple semiconductors and halides, the electrons' coupling lay within 20% of the value that follows from measurements in five (listed by Devreese, arXiv:cond-mat/0004497) and was half of it in CuCl (whose measured phonon we took from memory), and holes, edges of d or f bands and compounds of Pb, Bi or Po weren't tested."}, "notes": ["Spin–orbit coupling is left out. Where an edge is made of the levels of Hf, other than s levels, it can change that carrier's mass severalfold, and the other values change with the mass.", "Masses are in electron masses, at the polar phonons' energy from each band edge, and α is the Fröhlich coupling. The model leaves out short-range forces, which can trap a carrier whatever its α.", "Here k is in the reciprocal vectors of the cell that is given.", "The remaining notes are on the crystal's structure and ground state.", "The gap in r²SCAN is typically 20 to 30% too narrow, by our tests."], "values": {"electron_frohlich_coupling": 1.15, "electron_polaron_binding_meV": 91, "electron_polaron_mass_m_e": 0.72, "hole_frohlich_coupling": 1.07, "hole_polaron_binding_meV": 85, "hole_polaron_mass_m_e": 0.57, "mean_longitudinal_polar_phonon_meV": 78}, "structure": {"cell": {"a": 6.368, "b": 4.419, "c": 7.386}, "sites": [["Mg", "4c", 0.0783, 0.25, 0.1187], ["Hf", "4c", 0.0878, 0.25, 0.6304], ["N", "4c", 0.4157, 0.25, 0.632], ["N", "4c", 0.4206, 0.25, 0.1152]], "relaxed_in": "r²SCAN", "starting_structure": "a calculated one from the Alexandria database"}, "ground_state": {"method": "r²SCAN", "program": "dft", "energy_above_hull_meV_per_atom": 49, "magnetic_order": "none"}, "notes_on_the_results": {"notes": ["ε∞ is 5.81 and ε₀ is 19.2, and 1/ε∞ − 1/ε₀, as a mean over directions, is 0.112. The longitudinal polar modes that screen most lie between 49 and 96 meV.", "Electrons, at a point near k = (0, 0, 0.25): the conductivity mass is 0.57, and α uses ⟨√m⟩² = 0.61. Summed over the polar modes, α is 1.15, and with a mean phonon of 78 meV the length √(ħ/2mω) is 9.0 Å. The polaron is bound by 91.4 meV, and its mass is 0.72. With the band's anisotropy, the coupling is taken to add to the polaron's mass as α = 1.28 would in a round band.", "Holes, at Γ: the conductivity mass is 0.43, and α uses ⟨√m⟩² = 0.55. Summed over the polar modes, α is 1.07, and with a mean phonon of 79 meV the length √(ħ/2mω) is 9.4 Å. The polaron is bound by 85.1 meV, and its mass is 0.57. With the band's anisotropy, the coupling is taken to add to the polaron's mass as α = 1.48 would in a round band. By direction and band, the masses run from about 0.19 to 1.2 or more, so one mass stands for them only roughly.", "The remaining notes are on the crystal's structure and ground state.", "The crystal lies 49 meV per atom above another structure of this formula, one built by analogy with a form of MgZrN₂, in space group I4_1/amd."]}, "run_times": {"this_property": ["r²SCAN DFPT Γ-point phonons, permittivity and Born charges with their ground state (16 atoms, 72 k-points, further k-points of its own for the field's response): 2.0 min on 16 vCPUs (Intel Xeon).", "r²SCAN single point with band energies (16 atoms, 54 k-points, bands at 105 k-points): 7 s on 16 vCPUs (AMD EPYC).", "r²SCAN single point with band energies (16 atoms, 54 k-points, bands at 56 k-points): 24 s on 4 vCPUs (Intel Xeon).", "Together these used 36 vCPU-minutes."]}}